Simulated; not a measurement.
{"formula": "SrMg2Au2", "space_group": "P4/mmm", "property": "orbital make-up of the electronic states", "method": {"name": "r²SCAN, with Löwdin's projections of the states", "program": "our DFT code", "known_error": "In our tests on 61 crystals, our DFT code and VASP agreed within 0.05 eV on a centre and 1 point on a share nine times in ten, but another choice of orbitals often changes a share by 10 to 60% of itself, and typically moves a centre by 0.1 eV, or by 0.3 for an early metal's d and 0.7 for a metal's p."}, "notes": ["Our DFT code projects the states on free atoms' orbitals, made orthogonal by Löwdin's method, and our own script averages over energy, so counts and shares are approximate.", "A shell's centre is the mean energy of the middle 80% of its filled states, over all its element's atoms, and its marks are the means around their 10% and 90% points. Its count includes its share of the bonds, so a formally empty shell has one too.", "Energies are from the Fermi level, and states are counted down to −12 eV. A shell may have gaps between its marks, so its centre is a mean and needn't be a level. Weight in a distant band can pull a mark far out, and the centre too.", "Densities of states are of both spins, and are converged to about 5%, except beside narrow peaks and in dips. Those at the Fermi level are averaged over about 0.1 eV, so beside a steep edge they take in its tail.", "The empty d shell of Sr is projected on for the shares, and not for the counts.", "The d shell of Sr is wide enough to take in part of the neighbours' states, so its weight at the Fermi level can be too high.", "These states are calculated without spin–orbit coupling, which would split Au 5d."], "caution": "Some of these results are doubtful; see the notes after them.", "values": {"filled_shells": {"Au 5d": {"electrons_per_atom": 9.8, "centre_eV": -4.87, "lower_mark_eV": -5.6, "upper_mark_eV": -4.1}}, "states_at_the_fermi_level_per_eV_per_atom": 0.52, "mean_states_per_eV_per_atom_in_ranges_from_the_fermi_level": {"−1.5 to 0 eV": 0.34, "−0.3 to 0 eV": 0.45, "0 to 0.3 eV": 0.5, "0 to 1.5 eV": 0.49}, "shares_at_the_fermi_level_percent": {"Sr 4d": 32, "Au 5d": 4, "the rest": 64}, "states_at_the_fermi_level_per_eV_per_atom_of_its_element": {"Sr 4d": 0.84, "Au 5d": 0.053}}, "structure": {"cell": {"a": 4.318, "c": 6.361}, "sites": [["Sr", "1a", 0, 0, 0], ["Mg", "2e", 0, 0.5, 0.5], ["Au", "2h", 0.5, 0.5, 0.2202]], "relaxed_in": "r²SCAN", "starting_structure": "a calculated one from the Alexandria database"}, "ground_state": {"method": "r²SCAN", "program": "our DFT code", "energy_above_hull_meV_per_atom": 59, "magnetic_order": "none"}, "notes_on_the_results": {"notes": ["Within 1.5 eV of the Fermi level the density of states, per eV and atom and averaged over about 0.1 eV, is highest (0.55) at +1.30 eV. Within 1.5 eV of the Fermi level it is lowest (0.25) at −1.40 eV.", "The rest of the states lies in shells that aren't named, such as most elements' outer s, or in no orbital, as between the atoms. At the Fermi level it is so large that the named shells are a poor description. Most metals' empty p shells aren't projected on, so their neighbours' counts and shares take in part of that weight.", "The remaining notes are on the crystal's structure and ground state.", "The crystal lies 59 meV per atom above another structure of this formula, one from OQMD in space group I4/mmm.", "Spin–orbit coupling takes the ground state's density of states at the Fermi level from 0.52 to 0.41 per eV per atom."]}, "run_times": {"this_property": ["Our DFT code, r²SCAN single point with density of states, 2 runs (5 atoms, 384 k-points, 2,475-point k-mesh for the density of states): 32 to 33 s each on 4 vCPUs (Intel Xeon).", "Of these, the runs added for the analysis of the shells (methods run: r²SCAN) used 2.1 vCPU-minutes.", "Of these, the runs added for the analysis of the Fermi level (methods run: r²SCAN) used 2.2 vCPU-minutes.", "A calculation may also rest on runs that weren't added for it."]}}